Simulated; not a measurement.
{"formula": "YTiO3F", "space_group": "C2/m", "property": "Seebeck coefficient against doping and temperature", "of": {"carriers": "holes"}, "method": {"name": "Boltzmann equation at a constant relaxation time, on HSE06's bands with spin–orbit coupling, as our own script fitted them to its levels and r²SCAN's", "program": "The DFT code and BoltzTraP2 26.3.1", "known_error": "In our only tests with gaps over 1 eV in r²SCAN, on three oxides and TiCoSb, whose gaps reach 2.2 eV, it fell short of all 14 measured coefficients, typically by a third. Our checks add no k-points between the lines that a note describes, so a value can occasionally be off by several times what they show, above all where many bands cross near an edge, as in a supercell."}, "notes": ["Each mass is that of one parabolic band with as many holes and the same conductivity or Seebeck coefficient.", "While one sign of carrier conducts, the coefficient depends on how the relaxation time changes with energy, and not on its length. The second set of values has scattering in proportion to the density of states, which in doped crystals missed measurements by more, nearly always falling short, and sometimes had the wrong sign.", "Doping only moves the Fermi level in the static crystal's bands, which is crude at 10²¹ per cm³. Phonon drag and polarons are left out, and whether the crystal can be so doped or so heated isn't calculated.", "The remaining notes are on the crystal's structure and ground state.", "In a wide-gap oxide of Ti, V, Nb, Ta, Mo or W, the gap in r²SCAN is typically 0 to 15% below the measured edge of absorption, by our tests."], "caution": "Some of these results are doubtful; see the notes after them.", "values": {"net_doping_per_cm3": [1e+18, 1e+19, 1e+20, 1e+21], "seebeck_coefficient_microvolt_per_K": {"300 K": [772, 573, 375, 181], "600 K": [836, 638, 440, 242], "900 K": [868, 670, 472, 273]}, "seebeck_coefficient_with_scattering_by_density_of_states_microvolt_per_K": {"300 K": [737, 539, 340, 144], "600 K": [812, 614, 416, 220], "900 K": [855, 656, 458, 261]}, "seebeck_coefficient_by_axis_microvolt_per_K": {"best conducting": {"300 K": [757, 559, 361, 167], "600 K": [828, 629, 431, 235], "900 K": [863, 665, 466, 268]}, "second": {"300 K": [805, 606, 408, 206], "600 K": [848, 649, 451, 251], "900 K": [874, 676, 477, 278]}, "third": {"300 K": [null, null, null, null], "600 K": [911, 712, 514, 313], "900 K": [915, 717, 518, 317]}}, "conductivity_over_relaxation_time_1e18_per_ohm_m_s": {"300 K": [0.0076, 0.076, 0.75, 6.9], "600 K": [0.005, 0.05, 0.5, 4.7], "900 K": [0.0037, 0.037, 0.37, 3.6]}, "conductivity_over_relaxation_time_by_axis_1e18_per_ohm_m_s": {"best conducting": {"300 K": [0.016, 0.16, 1.6, 14], "600 K": [0.0096, 0.096, 0.96, 8.9], "900 K": [0.007, 0.07, 0.69, 6.6]}, "second": {"300 K": [0.0064, 0.064, 0.65, 6.5], "600 K": [0.005, 0.05, 0.5, 4.8], "900 K": [0.0039, 0.039, 0.39, 3.7]}, "third": {"300 K": [null, null, null, null], "600 K": [0.00033, 0.0033, 0.033, 0.34], "900 K": [0.00033, 0.0033, 0.033, 0.33]}}, "fermi_level_below_the_valence_band_top_eV": {"300 K": [-0.18, -0.12, -0.06, 0.01], "600 K": [-0.41, -0.3, -0.18, -0.05], "900 K": [-0.66, -0.48, -0.31, -0.12]}, "conductivity_mass_in_electron_masses": {"300 K": [3.7, 3.7, 3.7, 4.1], "600 K": [5.6, 5.6, 5.7, 6.0], "900 K": [7.6, 7.6, 7.6, 7.9]}, "seebeck_mass_in_electron_masses": {"300 K": [8.6, 8.6, 8.6, 8.1], "600 K": [7.1, 7.1, 7.1, 6.9], "900 K": [6.1, 6.1, 6.1, 5.9]}, "highest_power_factor_over_relaxation_time_1e10_W_per_m_K2_s": {"300 K": 23, "600 K": 27, "900 K": 27}, "doping_at_that_power_factor_per_cm3": {"300 K": 1e+21, "600 K": 1e+21, "900 K": 1e+21}, "seebeck_coefficient_at_that_power_factor_microvolt_per_K": {"300 K": 181, "600 K": 242, "900 K": 273}, "gap_of_these_bands_eV": 5.27}, "structure": {"cell": {"a": 9.974, "b": 3.73, "c": 9.06, "beta": 105.25}, "sites": [["Y", "4i", 0.2376, 0, 0.1812], ["Ti", "4i", 0.384, 0, 0.5801], ["O", "4i", 0.1736, 0, 0.4306], ["O", "4i", 0.3625, 0, 0.779], ["O", "4i", 0.4256, 0, 0.3678], ["F", "4i", 0.1595, 0, 0.9232]], "relaxed_in": "r²SCAN", "starting_structure": "a calculated one, made by putting other elements into a structure from the Materials Project or the Crystallography Open Database and relaxing it with the learned potential PET-OMat"}, "ground_state": {"method": "r²SCAN", "program": "dft", "energy_above_hull_meV_per_atom": 38, "magnetic_order": "none"}, "notes_on_the_results": {"notes": ["The bands are r²SCAN's, corrected by a fit to HSE06's own levels at 50 k-points. Near the edges the fit misses a point that is left out of it by about 3 meV, on average.", "The bands have a gap of 5.27 eV, against a gap of 3.97 eV in r²SCAN with spin–orbit coupling.", "Within 0.3 eV of their top, the valence bands have maxima at a point near k = (0.23, 0.31, −0.48) (2 valleys), at the zone-boundary point k = (0.5, 0.5, −0.5) (2 valleys, 0.03 eV lower), at the zone-boundary point k = (1, 0, −0.5) (one valley, 0.05 eV lower), at a point near k = (0.29, 0.36, −0.08) (4 valleys, 0.08 eV lower) and further off at other points. Here k is in the reciprocal axes of the conventional cell. Valleys with a barrier of under 15 meV between them count as one. Where two bands cross, the interpolation can make the crossing look like a valley.", "The sums count the calculated bands' states within 1.2 eV of the band edges, with BoltzTraP2's limit on the Fermi function's argument (fd._FD_XMAX) set to 60. For the second set, our script finds the mean squared velocity at each energy in bins of 0.005 meV, on up to eight randomly shifted k-meshes.", "BoltzTraP2 interpolated the bands from 2,481 k-points that symmetry leaves distinct, and misses further points near the edges by about 1 meV. The crystal's lattice planes lie up to 8.7 Å apart, so each k-point near a band edge was put on a line of 16 across the zone, at right angles to those planes. As a check, the sums were repeated with lines of half as many, and with a Fourier series that is smoother from one line to the next, each time with other random shifts. That changes the given tables of Seebeck coefficients and conductivities by 1% or less, with a coefficient's size taken as at least 86 μV/K and at most 500. The values along an axis are null wherever it conducts under 2% as well as the best, since the fit's errors of a few meV can exceed the bands' own dispersion along it.", "The values without an axis are for grains of all orientations side by side. In so low a symmetry the axes are the conductivity's principal ones, which are found anew at each doping and temperature. It can conduct under 5% as well along the third as it does at best, so the coefficient there is of little use.", "The highest power factor is sought among the dopings of 10¹⁷ to 10²¹ per cm³ that give the coefficient the carriers' own sign, and leave the Fermi level within 0.5 eV of the gap. At 300, 600 and 900 K it is still rising at one of those limits."]}, "run_times": {"this_property": ["r²SCAN+SOC single point with band energies, 5 runs (12 atoms, 72 k-points): from 7 s (bands at 11 k-points) to 27 s (bands at 95 k-points) on 16 vCPUs, summing to 84 s.", "Gaussian-process model of a hybrid's correction to the bands, 3 runs: 2 s each on 4 vCPUs (AMD EPYC), summing to 6 s.", "HSE06+SOC single point with band energies, 2 runs (12 atoms, 24 k-points, light settings): 48 s (bands at 22 k-points) and 89 s (bands at 17 k-points) on 16 vCPUs.", "r²SCAN+SOC single point with band energies, 16 runs (12 atoms, 72 k-points): from 20 s (bands at 140 k-points) to 2.1 min (bands at 141 k-points) on 16 vCPUs (Intel Xeon), summing to 13 min.", "BoltzTraP2, band interpolation and Boltzmann transport, 3 runs (12 atoms, 13 bands): from 60 s (1,245 irreducible k-points) to 1.8 min (2,481 irreducible k-points) on 4 vCPUs (AMD EPYC), summing to 4.2 min.", "BoltzTraP2, band interpolation and search for valleys (12 atoms, 13 bands, 246 irreducible k-points): 5 s on 4 vCPUs (AMD EPYC).", "Together these used 4.7 vCPU-hours."]}}